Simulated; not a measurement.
{"step": "SiCl4* → SiCl3* + Cl*", "covered_by": "Br*, 10 in the cell, or 6.5 a nm²", "face": "NbSi₂(10-12)", "about": "Part of a network of reactions for the thermal atomic layer deposition of NbSi2 on itself. The slab was cut from the crystal at rev-vdW-DF2's lattice (a = 4.810, c = 6.607 Å), and is 7.6 Å thick, with its lowest 52% of atoms held and Si outermost. In rev-vdW-DF2 it had the lowest surface energy, by only 1 to 3%, of 24 endings of 6 low-index faces that aren't polar, each in its smallest cell, at chemical potentials midway between those of the film's equilibria with its two neighbouring solids. In rev-vdW-DF2's tests of this slab with Cl, CO and an adatom, a finer k-mesh than the energies' moved an energy of adsorption by up to 0.006 eV (0.5%), a wider cell (where the site was the same) by 0.01 eV (1.0%), and more held layers by 0.03 eV (2.5%), where the percentages are of those energies' mean size.", "method": "Plane-wave PAW DFT in our DFT code. rev-vdW-DF2 made the structures and vibrations, from starts that learned potentials proposed, and r²SCAN+rVV10, optB88-vdW and RPBE are single points on those structures. optB88-vdW is close kin to rev-vdW-DF2, so their agreement shows little. RPBE has no dispersion, so it binds large fragments too weakly, to the slab and to each other. A star marks what is adsorbed. Energies are electronic, with no zero-point energy unless they say so. PET-MAD ran with D3 dispersion. The slab is Nb27Si60, with its lowest 45 atoms held, in a cell of 1.53 nm² by 27.5 Å, with a dipole correction. Its k-mesh is 2×2 shifted for structures and 3×3 shifted for energies, which are extrapolated from a Gaussian smearing of 0.2 eV. Each energy had a search for lower electronic states. rev-vdW-DF2's also tested for a magnet, and the other methods have spin only where it found one. In a bond or a structure the slab's atoms are marked (s) and the layer's (l), and z is from the slab's highest atom under the layer alone. Atoms count as bonded within 1.22 times the sum of their covalent radii plus 0.1 Å, and hollows of different stacking aren't told apart. Wavenumbers are with the slab held still, so by the reduced mass the stretch of a bond to one of its atoms is too low, by up to about half where that atom is much the lighter. The layer is held still too, so the stretch of a heavy atom's bond to one of its light atoms can be several times too low. The layer's copies are spectators, and whatever the equation names is added to them. Every structure has that same count, which stay whole on the slab but are arranged anew, and its energy is taken against the layer alone, as its own search arranged it, which needn't be the lowest way. What is added can squeeze the spectators into the rest of a small cell, which can cost more than on a wide face at this coverage. Only a metal atom that is added, bare or in a complex, may bond to spectators, and not if one of its ligands is their like. Any other bond to one counts as another species, and so as another step. Whether such a layer would form, or last at a process's temperature, isn't tested here. Each reactant and product is at its lowest found, in a cell of its own with the whole layer. But SiCl4* was sought by landing the free molecule, so a lower form may lie behind a barrier. A path may pass through such a form, and the values still count from the given one.", "the_layer_alone_in_rev-vdW-DF2": {"copies_by_their_bonds": {"Br to 1 Nb and 1 Si": 6, "Br to 1 Si": 3, "Br to 1 Nb and 2 Si": 1}, "it_rebuilds_the_face": "It moves atoms of the slab by up to about 1.2 Å."}, "search": "The learned potential PET-MAD began 18 scans and 40 guesses with the bonds half made, tried tops in 112 further arrangements of the spectators, and refined the lowest. DFT tried 1 of its lowest paths, and a lower one may exist. Moves between sites, of the spectators too, are taken to be faster than the step.", "known_errors": ["Against 15 barriers of small molecules on Ru, Rh, Ir and NiAl, derived from measurements (three are those of functionals that match molecular beams, one of them RPBE), the mean absolute error was 0.41 eV (46% of the mean size) in rev-vdW-DF2, 0.50 (55%) in r²SCAN+rVV10, 0.35 (39%) in optB88-vdW and 0.16 (18%) in RPBE. On average rev-vdW-DF2 put the 7 from the gas 0.56 eV (77%) too low, the 5 splittings on the surface 0.29 eV (31%) too low and the 3 recombinations 0.28 eV (22%) too high. In rev-vdW-DF2, 29 differences between them of over 0.2 eV (0.87 on average) were 58% off, and 86% had the right sign. So rev-vdW-DF2 missed our pass mark (0.2 eV and 25%, with differences under 50% off and 85% right in sign). RPBE met it. Trends between faces are barely tested. No measured case had a halogen, a precursor or a large ligand, or was on Mo or a silicide.", "That check is of clean faces. Among spectators only two values were checked, water's binding among O on Ru and CO's barrier to burning among O on Rh (with 0.44 of a layer, against the measured 0.5), and the mean absolute error was 0.18 eV (20% of the mean size) in rev-vdW-DF2, 0.33 (37%) in r²SCAN+rVV10, 0.18 (21%) in optB88-vdW and 0.27 (30%) in RPBE. These are too few for a pass.", "A lower arrangement may exist. A fragment that is no step's reactant has seldom had such a start.", "Of 161 random states and tops on covered faces, a search twice as long from another seed found one lower by over 0.1 eV for 29 (18%), by 1.12 eV at most, and only a higher one for 25. It found one for 1 of the 2 that had none.", "In 14 random cases with no spin in the narrower cells, VASP's r²SCAN+rVV10 gave the saddles' heights over their two ends within 0.008 eV of this program's on average (1.0% of their mean size), and 0.04 eV at worst."], "outcome": "The top is a saddle that was converged on DFT's forces, with a negative curvature along its mode. DFT relaxations from its two sides gave the structures before and after it. Those could stop at 0.05 eV/Å, so either may be a shelf and no true minimum. It's the highest point of a path of several stages, not all of which DFT followed. The reactants are still whole on both sides of this saddle, so it only changes how they're bound. ", "top_above_the_reactants_eV": {"covered": {"rev-vdW-DF2": 2.73, "r²SCAN+rVV10": 3.13, "optB88-vdW": 2.71, "RPBE": 3.78, "range": "1.07 eV, 35% of their mean size (0.42 eV without RPBE)"}, "clean": {"rev-vdW-DF2": 0.45, "r²SCAN+rVV10": 0.53, "optB88-vdW": 0.5, "RPBE": 0.76}}, "top_above_the_free_molecule_eV": {"covered": {"rev-vdW-DF2": 2.37, "r²SCAN+rVV10": 2.74, "optB88-vdW": 2.22, "RPBE": 3.97, "range": "1.75 eV, 62% of their mean size (0.52 eV without RPBE)", "signs": "agree"}, "clean": {"rev-vdW-DF2": 0.04, "r²SCAN+rVV10": 0.12, "optB88-vdW": -0.02, "RPBE": 0.98}}, "rise_of_the_top_from_the_clean_face_eV": {"rev-vdW-DF2": 2.33, "r²SCAN+rVV10": 2.62, "optB88-vdW": 2.24, "RPBE": 2.99, "range": "0.75 eV, 29% of their mean size (0.38 eV without RPBE)", "signs": "agree"}, "rates": {"about": "By transition-state theory, at kT/h over the highest in free energy of the top and the two sides, with no tunnelling, diffusion or count of equivalent paths. Where two fragments meet, a constant is per site, and is to be multiplied by both coverages. The adsorbate's atoms vibrate harmonically on a rigid slab, with imaginary modes and those under 50 cm⁻¹ raised to that, which understates the entropy of what is loosely bound. They leave out the layer's own vibrations and the entropy of its arrangements. The products apart have no energy here, so no rise to them is counted.", "°C": [200, 300, 400], "forward": {"rev-vdW-DF2_zero_point_change_to_the_top_eV": -0.02, "rev-vdW-DF2_prefactor_over_the_top_at_300_°C_per_s": "7.8e+11", "log10_rate_constant_per_s": {"rev-vdW-DF2": [-16.9, -11.9, -8.3], "r²SCAN+rVV10": [-21.2, -15.4, -11.3], "optB88-vdW": [-16.8, -11.8, -8.2], "RPBE": [-28.1, -21.1, -16.2], "range": [11.3, 9.3, 8.0], "range_without_RPBE": [4.4, 3.6, 3.1]}}, "from_the_gas": {"about": "Of an ideal gas that is trapped at every collision, and then either leaves or takes this step, on 15 sites a nm². It assumes a free way to where the path begins, which may be a ready hole in the layer, so the real chance may be orders of magnitude lower.", "collisions_per_site_and_s_at_10_Pa": [6200.0, 5600.0, 5200.0], "log10_chance_per_collision_if_the_way_in_is_free": {"rev-vdW-DF2": [-29.5, -24.9, -21.6], "r²SCAN+rVV10": [-33.4, -28.2, -24.4], "optB88-vdW": [-27.9, -23.6, -20.5], "RPBE": [-46.5, -39.0, -33.6], "range": [18.6, 15.4, 13.1], "range_without_RPBE": [5.5, 4.6, 3.9]}}}, "in_rev-vdW-DF2": {"apart": {"SiCl4*": "it lies clear of the slab", "Cl*": "Cl to 1 Si"}, "along_the_path": {"before": {"eV_against_the_top_on_the_structures_mesh": -1.35, "parting_Cl1–Si2_Å": 2.05, "bonded": "no bond to the slab"}, "top": {"eV_against_the_top_on_the_structures_mesh": 0.0, "parting_Cl1–Si2_Å": 2.15, "bonded": "Si to 1 Si"}, "after": {"eV_against_the_top_on_the_structures_mesh": -0.14, "parting_Cl1–Si2_Å": 2.2, "bonded": "Si to 1 Si"}}, "at_the_top": {"bonds_to_the_slab_Å": {"Si2–Si(s)": [2.84]}, "own_bonds_Å": {"Cl1–Si2": 2.15, "Si2–Cl3": 2.14, "Si2–Cl4": 2.08, "Si2–Cl5": 2.08}, "bader_charge_e": -0.34, "bader_charges_e": {"Cl1": -0.69, "Si2": 2.48, "Cl3": -0.69, "Cl4": -0.71, "Cl5": -0.72}, "work_function_eV": {"the_layer_alone": 4.99, "with_it": 5.63}, "wavenumbers_cm-1": "90i 37 41 54 81 93 117 154 190 208 233 318 431 477 532", "to_the_nearest_spectators_Å": ["Cl1–Br(l) 3.19", "Cl3–Br(l) 3.24", "Cl3–Br(l) 3.30"], "structure_Å": "Cl1 0.00 0.00 2.37; Si2 -1.87 -0.97 2.76; Cl3 -3.89 -1.59 2.41; Cl4 -2.29 0.11 4.48; Cl5 -1.09 -2.85 3.19; Si(s) -1.93 -0.19 0.03; Br(l) 1.60 2.73 1.95; Br(l) -3.42 -4.06 0.37; Br(l) -5.41 1.12 1.29"}}, "notes": ["In RPBE the reactant lies above the free molecule at this structure, so barriers and rates from that state mean little there."], "doubts": ["Some of these results are doubtful; see the notes after them."], "notes_on_the_results": {"doubts": ["SiCl4*, with the layer, moves an atom of the slab by about 1.21 Å, so it doesn't simply lie on the face as that was cut.", "Cl*, with the layer, moves an atom of the slab by about 1.2 Å, so it doesn't simply lie on the face as that was cut.", "The top, with the layer, moves an atom of the slab by about 0.99 Å, so it doesn't simply lie on the face as that was cut."]}, "run_times": ["a search for a fragment's layers with the learned potential PET-MAD (109 atoms): 3,248 s on 16 vCPUs (AMD EPYC).", "anneals by molecular dynamics, and relaxations with a learned potential, and not DFT (97 atoms): 101 s on one shared H100.", "relaxations with a learned potential, and not DFT (97 atoms): 2 s on one shared H100.", "rev-vdW-DF2 relaxation of a slab in our DFT code, 5 runs (97 atoms): 84 to 143 s each on 16 vCPUs (AMD EPYC, Intel Xeon).", "rev-vdW-DF2 single point on a slab in our DFT code, with a search for lower electronic states, 4 runs (97 to 102 atoms): 22 to 611 s each on 16 vCPUs (AMD EPYC, Intel Xeon).", "a search for a fragment's poses with the learned potential PET-MAD (92 atoms): 521 s on 16 vCPUs (AMD EPYC).", "a search for a step's saddles with the learned potential PET-MAD, 2 runs (92 to 102 atoms): 1,234 to 2,251 s each on 16 vCPUs (AMD EPYC).", "a search for a fragment's poses among spectators with the learned potential PET-MAD (102 atoms): 811 s on 16 vCPUs (Intel Xeon).", "rev-vdW-DF2 search for a saddle and its ends in our DFT code, with the learned potential PET-MAD choosing the steps (102 atoms): 3,953 s on 16 vCPUs (Intel Xeon).", "r²SCAN+rVV10 single point on a slab in our DFT code, with a search for lower electronic states, 2 runs (97 to 102 atoms): 157 to 298 s each on 16 vCPUs (AMD EPYC, Intel Xeon).", "optB88-vdW single point on a slab in our DFT code, with a search for lower electronic states, 2 runs (97 to 102 atoms): 45 to 61 s each on 16 vCPUs (AMD EPYC).", "RPBE single point on a slab in our DFT code, with a search for lower electronic states, 2 runs (97 to 102 atoms): 41 to 97 s each on 16 vCPUs (AMD EPYC, Intel Xeon).", "rev-vdW-DF2 force constants of an adsorbate by finite differences in our DFT code (102 atoms): 722 s on 16 vCPUs (Intel Xeon)."]}